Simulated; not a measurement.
{"material": "amorphous SiO₂/largely crystalline HfO₂ with an oxide layer of 75% Ta and 25% Dy", "family": "dipole layers between amorphous silica and largely crystalline hafnia", "design": {"dopant": "Dy", "codopant": "Ta", "share": 75}, "added_cations_1e14_per_cm2": {"Dy": 1.81, "Ta": 5.44}, "method": "Learned potentials made this structure. NEP89 quenched the two films, and PET-MAD relaxed them, and then, with every mass set to 25 u, melted the middle of the stack at 5000 K, held it at 3200 K for 4.5 ps, cooled it to 1400 K in 9 ps and then to 100 K, and relaxed it. r²SCAN in our DFT code at 500 eV (PAW, Γ point, dipole correction) then relaxed it for up to 12 steps, towards 0.12 eV/Å. Atoms tagged 0 stayed where the potentials put them, and those tagged 2 moved as one body. The undoped stacks' and crystalline oxides' values were calculated beforehand in our DFT code, with the same PAW files. A threshold shift is the vacuum step of a blank, which is the same stack with a layer of HfO₂, less this stack's. The learned potential is poor for open 4f shells, so it melted Y in place of Dy, and only the DFT relaxation tells the two apart. There Dy is trivalent, with its 4f electrons held in the core, so their levels are left out of the gap.", "check_against_measurements": "This method missed its check: for six elements, differences between mean shifts were 0.32 V off, where 0.25 was allowed and predicting no change gives 0.44. That supports a large change's direction, and not its size. The other quantities are unchecked. Measured with Dy alone, in other stacks: about −0.25 V from a 1 nm cap, of which an unknown share reached the interface (Van Elshocht et al., Journal of Vacuum Science and Technology B 27, 209, 2009).", "limits": "There is no silicon channel, gate metal or fixed charge, and the layer was put at the interface by hand. The potentials have no explicit long-range electrostatics. PET-MAD's energies favour large dipoles more than r²SCAN's do, so it probably exaggerates differences between layers. The slab's free faces can set its gap. The melt's height is fixed by an assumed volume for each oxide, which the added thickness mostly repeats.", "note": "This is one small glass. Its step scatters from glass to glass by 0.6 to 1.2 V, depending on the layer, so only the mean of many is a prediction. A state's shares are as our DFT code divides it among the atoms, and another division would give other shares.", "caution": "Some of these results are doubtful; see the notes after them.", "zero_of_the_shifts": "The blank only adds HfO₂ to HfO₂, which should shift nothing, yet its vacuum step lies 0.26 ± 0.05 V from that of the stack with no layer, for an unknown cause. So the zero of these shifts is unsure by about that much, and those from the blank were mostly more negative than the measured ones. This layer's mean shift is negative from the blank and positive from the stack with no layer, so the calculation doesn't show which way it moves a threshold.", "threshold_shift_of_all_cells_V": {"mean": -0.129, "standard_error": 0.079, "cells": 127, "mean_from_the_stack_with_no_layer": 0.136}, "r2SCAN": {"vacuum_step_hafnia_less_silica_eV": -1.659, "slab_gap_eV": 3.337, "highest_filled_state_shares": {"O": 0.96, "Si": 0.0, "Hf": 0.0, "Ta": 0.03, "Dy": 0.01}, "lowest_empty_state_shares": {"O": 0.35, "Si": 0.0, "Hf": 0.03, "Ta": 0.61, "Dy": 0.01}, "threshold_shift_V": 0.037, "largest_force_left_eV_per_angstrom": 0.107, "dopants": {"Dy": {"effective_coordination_number": 4.12, "oxygen_bond_angstrom": 2.19, "share_of_its_oxygens_on_Si": 0.0, "share_of_its_oxygens_on_Hf": 0.43}, "Ta": {"effective_coordination_number": 4.74, "oxygen_bond_angstrom": 1.928, "share_of_its_oxygens_on_Si": 0.32, "share_of_its_oxygens_on_Hf": 0.32}}, "Si_O_Si_bridges": 43, "oxygens_on_one_Si": 10, "O_O_bonds": 0}, "structure_from_the_learned_potentials": {"cell_angstrom": [10.5, 10.5, 30.0], "elements": "O Si O Si O O O Si Si Si Si O O O O O O O Si O O O O O O O O Si Si O O O Si Si Si Si O O O O O Si O Si Si O O Si O O O Si Si Si O O Si O O O O O O O O O O Si Si O O Si O O O O Hf O Hf O Hf O O O O O O O Hf O O O O Hf O Hf Hf Hf Hf Hf O O O O O O O O Hf Hf O O O O O O O O Hf Hf O O Hf O Hf O O Hf O Hf O Hf O O Hf O Hf O Hf Hf O Hf O O O Ta O O O O O Ta O O O Dy Ta O O Ta O Dy O O O Ta O Ta O O", "tags": "11100011011101111000110011011101001011001111000111100000000100000100000112211211111112122112122122112222121111211122211212222222211211212212112211111111111111111111111111", "positions_angstrom": [[8.3, 2.855, 12.109], [1.598, 0.802, 12.283], [0.182, 6.933, 14.2], [8.991, 2.382, 6.578], [5.299, 9.043, 7.477], [9.316, 6.219, 5.492], [0.782, 6.074, 17.103], [9.066, 1.418, 11.758], [4.609, 7.704, 8.06], [0.235, 4.568, 10.288], [5.56, 4.678, 15.749], [1.348, 9.655, 12.118], [9.418, 9.768, 7.84], [8.472, 0.273, 12.736], [7.53, 5.161, 10.313], [9.549, 3.441, 10.072], [3.882, 5.41, 10.016], [3.86, 3.095, 8.366], [1.38, 1.75, 6.937], [6.755, 5.609, 5.485], [5.771, 5.724, 16.98], [4.548, 7.827, 9.651], [10.026, 8.776, 5.491], [5.055, 3.831, 6.226], [7.445, 1.285, 14.94], [8.688, 0.902, 10.245], [8.08, 2.36, 7.932], [3.7, 6.916, 10.689], [8.014, 3.632, 10.686], [0.344, 4.841, 11.909], [10.437, 7.407, 7.69], [0.154, 1.523, 12.05], [5.292, 5.45, 6.158], [2.692, 6.386, 6.509], [2.488, 0.592, 9.51], [8.342, 5.941, 9.118], [2.13, 7.408, 10.781], [9.937, 5.813, 9.625], [0.071, 2.704, 6.851], [8.96, 0.892, 5.874], [1.693, 4.143, 9.712], [8.447, 0.175, 14.326], [6.854, 2.697, 10.021], [1.22, 8.767, 10.729], [9.948, 10.167, 6.342], [8.339, 5.241, 7.677], [8.464, 3.611, 5.659], [7.577, 1.486, 9.199], [5.078, 8.538, 14.587], [8.874, 6.875, 16.446], [5.191, 5.659, 14.493], [4.161, 2.634, 6.844], [5.199, 0.071, 7.992], [8.218, 5.172, 6.058], [0.951, 0.298, 6.339], [2.693, 2.35, 6.172], [10.4, 7.28, 6.059], [2.547, 5.174, 7.602], [3.906, 0.121, 8.971], [10.207, 8.509, 10.203], [8.208, 7.57, 8.959], [5.4, 6.366, 7.525], [3.919, 6.022, 5.475], [6.625, 0.3, 8.7], [1.715, 1.569, 8.501], [1.718, 9.69, 9.514], [4.995, 1.237, 6.866], [9.597, 8.398, 8.69], [3.162, 4.442, 8.93], [3.12, 7.67, 7.403], [1.366, 6.71, 5.658], [7.479, 2.501, 16.017], [3.685, 0.824, 15.872], [1.789, 9.668, 24.521], [1.79, 6.17, 24.525], [9.214, 9.761, 17.124], [3.98, 4.422, 20.423], [1.787, 2.668, 24.521], [6.507, 9.621, 19.253], [0.083, 6.09, 20.768], [3.835, 0.887, 20.472], [7.698, 0.776, 18.98], [2.53, 7.938, 18.708], [5.506, 4.285, 19.11], [1.408, 2.226, 16.687], [4.194, 4.421, 22.511], [1.235, 9.967, 16.999], [9.443, 4.426, 22.51], [2.94, 7.919, 24.097], [5.3, 9.612, 20.901], [0.073, 9.81, 20.775], [9.447, 7.918, 22.512], [0.039, 7.93, 18.948], [2.936, 0.919, 24.094], [6.715, 0.921, 22.708], [1.395, 6.202, 19.14], [0.354, 9.668, 22.992], [5.604, 6.17, 22.996], [3.935, 7.879, 20.405], [9.121, 7.864, 20.371], [9.44, 0.925, 22.509], [1.469, 4.421, 22.707], [9.48, 9.672, 24.46], [9.478, 2.673, 24.461], [8.046, 9.56, 20.67], [9.482, 6.17, 24.467], [2.837, 7.781, 15.432], [5.32, 6.186, 20.794], [1.354, 9.624, 19.155], [9.155, 4.477, 20.29], [6.719, 4.422, 22.705], [2.804, 6.188, 20.629], [0.084, 2.687, 20.789], [6.34, 9.453, 17.079], [4.19, 0.92, 22.511], [7.041, 6.17, 24.524], [4.231, 9.671, 24.469], [2.791, 2.71, 20.7], [6.412, 2.396, 19.121], [8.185, 0.921, 24.093], [2.777, 9.588, 20.64], [4.231, 6.168, 24.465], [8.19, 7.919, 24.095], [1.474, 7.92, 22.705], [2.936, 4.418, 24.095], [7.038, 2.672, 24.522], [6.721, 7.919, 22.707], [5.6, 2.671, 22.995], [7.04, 9.669, 24.522], [9.134, 0.914, 20.393], [7.992, 6.147, 20.485], [5.602, 9.669, 22.996], [5.229, 7.904, 18.868], [8.041, 2.804, 20.368], [0.351, 2.671, 22.992], [7.753, 7.93, 18.638], [8.188, 4.421, 24.095], [1.465, 0.92, 22.704], [1.427, 2.722, 19.209], [0.353, 6.171, 22.995], [5.271, 2.536, 20.886], [6.44, 6.112, 18.904], [4.196, 7.926, 22.514], [4.228, 2.67, 24.464], [2.396, 0.936, 18.986], [7.946, 8.582, 16.617], [4.39, 7.169, 12.115], [10.386, 1.084, 18.719], [2.543, 1.209, 11.006], [5.142, 0.741, 18.956], [10.497, 4.321, 18.689], [10.447, 0.958, 16.739], [2.547, 4.427, 18.867], [6.396, 2.343, 17.168], [2.503, 5.988, 13.477], [0.756, 7.956, 15.946], [0.817, 5.25, 13.695], [9.025, 2.443, 16.652], [1.718, 3.72, 14.455], [4.079, 7.07, 14.007], [8.064, 9.168, 14.801], [4.2, 9.336, 16.349], [4.271, 3.585, 15.688], [8.136, 4.909, 18.281], [6.998, 3.937, 15.376], [2.828, 2.365, 15.261], [2.322, 1.289, 13.649], [9.608, 5.132, 16.918], [9.919, 4.601, 15.211], [9.96, 0.47, 14.946]]}, "structure_after_r2SCAN": {"cell_angstrom": [10.5, 10.5, 30.0], "elements": "O Si O Si O O O Si Si Si Si O O O O O O O Si O O O O O O O O Si Si O O O Si Si Si Si O O O O O Si O Si Si O O Si O O O Si Si Si O O Si O O O O O O O O O O Si Si O O Si O O O O Hf O Hf O Hf O O O O O O O Hf O O O O Hf O Hf Hf Hf Hf Hf O O O O O O O O Hf Hf O O O O O O O O Hf Hf O O Hf O Hf O O Hf O Hf O Hf O O Hf O Hf O Hf Hf O Hf O O O Ta O O O O O Ta O O O Dy Ta O O Ta O Dy O O O Ta O Ta O O", "tags": "11100011011101111000110011011101001011001111000111100000000100000100000112211211111112122112122122112222121111211122211212222222211211212212112211111111111111111111111111", "positions_angstrom": [[8.312, 2.74, 12.079], [1.539, 0.632, 12.228], [0.095, 6.553, 14.246], [8.991, 2.382, 6.578], [5.299, 9.043, 7.477], [9.316, 6.219, 5.492], [0.512, 5.225, 16.952], [8.997, 1.26, 11.757], [4.609, 7.704, 8.06], [0.214, 4.505, 10.228], [5.421, 4.244, 15.575], [1.372, 9.499, 12.056], [9.418, 9.768, 7.84], [8.353, 0.044, 12.626], [7.562, 5.121, 10.319], [9.535, 3.385, 9.994], [3.923, 5.361, 10.004], [3.86, 3.095, 8.366], [1.38, 1.75, 6.937], [6.755, 5.609, 5.485], [5.579, 5.187, 16.867], [4.546, 7.798, 9.66], [10.026, 8.776, 5.491], [5.055, 3.831, 6.226], [7.284, 0.797, 14.86], [8.691, 0.843, 10.205], [8.08, 2.36, 7.932], [3.685, 6.851, 10.657], [8.036, 3.578, 10.674], [0.268, 4.642, 11.862], [10.437, 7.407, 7.69], [0.078, 1.325, 12.102], [5.292, 5.45, 6.158], [2.692, 6.386, 6.509], [2.466, 0.549, 9.479], [8.342, 5.941, 9.118], [2.109, 7.305, 10.664], [9.941, 5.791, 9.62], [0.071, 2.704, 6.851], [8.96, 0.892, 5.874], [1.695, 4.133, 9.694], [8.275, -0.286, 14.191], [6.856, 2.659, 10.023], [1.232, 8.675, 10.645], [9.948, 10.167, 6.342], [8.339, 5.241, 7.677], [8.464, 3.611, 5.659], [7.585, 1.471, 9.184], [4.858, 8.248, 14.519], [8.576, 6.146, 16.265], [5.134, 5.305, 14.366], [4.161, 2.634, 6.844], [5.199, 0.071, 7.992], [8.218, 5.172, 6.058], [0.951, 0.298, 6.339], [2.693, 2.35, 6.172], [10.4, 7.28, 6.059], [2.547, 5.174, 7.602], [3.906, 0.121, 8.971], [10.196, 8.483, 10.196], [8.208, 7.57, 8.959], [5.4, 6.366, 7.525], [3.919, 6.022, 5.475], [6.625, 0.3, 8.7], [1.715, 1.569, 8.501], [1.719, 9.631, 9.448], [4.995, 1.237, 6.866], [9.597, 8.398, 8.69], [3.162, 4.442, 8.93], [3.12, 7.67, 7.403], [1.366, 6.71, 5.658], [7.315, 2.038, 15.895], [3.501, 0.461, 15.888], [1.455, 8.899, 24.353], [1.456, 5.401, 24.357], [9.156, 8.957, 16.88], [3.706, 3.671, 20.243], [1.454, 1.899, 24.353], [6.258, 8.864, 19.092], [-0.225, 5.354, 20.604], [3.561, 0.134, 20.302], [7.414, 0.04, 18.803], [2.229, 7.175, 18.547], [5.26, 3.57, 18.956], [1.185, 1.653, 16.624], [3.86, 3.652, 22.344], [1.147, 9.37, 16.863], [9.11, 3.657, 22.342], [2.606, 7.15, 23.929], [4.996, 8.887, 20.728], [-0.242, 9.044, 20.598], [9.114, 7.149, 22.344], [-0.216, 7.177, 18.735], [2.602, 0.15, 23.926], [6.381, 0.152, 22.54], [1.092, 5.396, 18.995], [0.02, 8.899, 22.824], [5.271, 5.401, 22.828], [3.647, 7.114, 20.234], [8.844, 7.135, 20.177], [9.107, 0.156, 22.341], [1.135, 3.652, 22.539], [9.146, 8.903, 24.292], [9.144, 1.904, 24.293], [7.755, 8.825, 20.526], [9.148, 5.401, 24.299], [2.747, 7.271, 15.506], [5.01, 5.446, 20.642], [1.097, 8.86, 19.069], [8.839, 3.757, 20.116], [6.385, 3.653, 22.538], [2.507, 5.418, 20.458], [-0.233, 1.895, 20.642], [6.191, 8.746, 16.93], [3.856, 0.151, 22.343], [6.707, 5.401, 24.356], [3.897, 8.902, 24.301], [2.503, 1.972, 20.553], [6.119, 1.651, 18.938], [7.852, 0.152, 23.925], [2.478, 8.815, 20.516], [3.897, 5.399, 24.297], [7.856, 7.15, 23.927], [1.14, 7.151, 22.537], [2.603, 3.649, 23.927], [6.704, 1.903, 24.354], [6.387, 7.15, 22.539], [5.267, 1.902, 22.827], [6.706, 8.9, 24.354], [8.826, 0.196, 20.23], [7.694, 5.438, 20.379], [5.268, 8.9, 22.828], [4.97, 7.194, 18.732], [7.733, 2.07, 20.181], [0.017, 1.902, 22.824], [7.534, 7.233, 18.48], [7.854, 3.652, 23.927], [1.131, 0.15, 22.537], [1.137, 1.996, 19.081], [0.019, 5.402, 22.828], [4.968, 1.761, 20.697], [6.2, 5.422, 18.775], [3.862, 7.157, 22.346], [3.894, 1.901, 24.296], [2.076, 0.179, 18.894], [7.778, 7.887, 16.361], [4.272, 7.016, 12.128], [10.062, 0.39, 18.527], [2.463, 1.137, 10.987], [4.836, -0.026, 18.722], [10.236, 3.576, 18.594], [10.37, 0.26, 16.62], [2.297, 3.661, 18.689], [6.214, 1.774, 17.006], [2.407, 5.629, 13.429], [0.651, 7.262, 16.133], [0.685, 4.889, 13.671], [8.852, 2.181, 16.509], [1.593, 3.426, 14.556], [3.941, 6.704, 13.994], [7.864, 8.692, 14.604], [4.029, 8.955, 16.326], [4.169, 3.168, 15.54], [7.907, 4.273, 18.162], [6.856, 3.481, 15.259], [2.68, 1.99, 15.234], [2.268, 1.032, 13.61], [9.322, 4.318, 16.672], [9.665, 4.137, 14.879], [9.771, 0.001, 14.847]]}, "notes_on_the_results": {"known_limit": "Where our DFT code holds a lanthanide's 4f shell in the core, it uses pslibrary's PAW files with an added f projector. That projector was set by agreement with VASP, so a repeat in VASP isn't wholly independent. "}, "run_times": ["melt and quench of 2 cells with the learned potential PET-MAD, 64 runs (170 atoms): 2,599 to 6,915 s each on 4 vCPUs (AMD EPYC, Intel Xeon).", "r²SCAN relaxation in our DFT code, 128 runs (170 atoms): 125 to 1,267 s each on 16 vCPUs (AMD EPYC, Intel Xeon).", "HSE06 single point in our DFT code, 4 runs (170 atoms): 543 to 1,200 s each on 16 vCPUs (AMD EPYC, Intel Xeon)."]}